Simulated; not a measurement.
{"formula": "FeSn3(PO4)6", "space_group": "R3", "property": "refractive index and optical absorption", "method": {"name": "r²SCAN+U by independent particles, moved to HSE06's gap, without excitons, local fields, phonons or spin–orbit coupling", "program": "dft", "known_error": "We have no test on magnets, and in our tests on 54 other crystals with direct gaps over 1.2 eV, it missed the refractive index measured below the gap by 3% on average."}, "notes": ["HSE06 can hold up moments and open a false gap in a compound that is really a metal, as many with one d electron or a mixed valence are.", "The onsets share the error of HSE06's gap. In our tests on 44 magnetic insulators of 3d metals, HSE06 missed the measured gap, mostly an edge of absorption, by 0.7 eV on average, and was usually too wide.", "Coordinates of k are in the reciprocal axes of the conventional cell.", "The remaining notes are on the crystal's structure and ground state.", "In our tests on oxides, the gap in r²SCAN with a U missed measured ones by 0.5 eV on average, and was about as often too wide as too narrow.", "r²SCAN+U can choose the wrong magnetic order, or give one to a crystal that really has none."], "caution": "Some of these results are doubtful; see the notes after them.", "values": {"refractive_index_at_long_wavelengths": 2.29, "electronic_permittivity": 5.27, "refractive_index_at_589_nm": 0.95, "refractive_index_at_589_nm_by_polarisation": {"across c": 1.25, "along c": 0.36}, "birefringence_at_long_wavelengths": 0.365, "birefringence_at_589_nm": 0.891, "abbe_number": null, "onset_of_direct_absorption_at_1_per_μm_eV": 1.1, "onset_above_band_gap_eV": 0.08, "onset_of_direct_absorption_at_10_per_μm_eV": 1.19, "direct_absorption_at_589_nm_per_μm": 12, "efficiency_of_an_ideal_solar_cell_0.5_μm_thick_by_direct_absorption_percent": 27.5}, "structure": {"cell": {"a": 8.572, "c": 22.273}, "sites": [["Fe", "3a", 0, 0, -0.0005], ["Sn", "3a", 0, 0, 0.2149], ["Sn", "3a", 0, 0, 0.4967], ["Sn", "3a", 0, 0, 0.71], ["P", "9b", -0.0009, 0.2896, 0.1058], ["P", "9b", -0.0013, 0.7118, 0.6062], ["O", "9b", -0.0278, 0.7959, 0.2673], ["O", "9b", 0.0421, 0.2084, 0.0506], ["O", "9b", 0.0774, 0.2181, 0.7635], ["O", "9b", 0.0076, 0.8083, 0.5479], ["O", "9b", 0.1788, 0.7326, 0.3257], ["O", "9b", 0.1376, 0.4745, 0.8295], ["O", "9b", 0.1356, 0.4896, 0.1085], ["O", "9b", 0.1901, 0.7478, 0.6201]], "relaxed_in": "r²SCAN+U (U = 2.5 eV on Fe)", "starting_structure": "a calculated one from the Materials Project"}, "ground_state": {"method": "r²SCAN+U", "program": "dft", "energy_above_hull_meV_per_atom": 102, "magnetic_order": "ferromagnetic"}, "notes_on_the_results": {"notes": ["Every transition is moved up by 0.80 eV, which makes the least direct gap 1.10 eV, as in HSE06. The band gap in HSE06 is 1.02 eV, and without phonons nothing is absorbed between the two.", "The transition across r²SCAN+U's least direct gap, at a point near k = (0, 0, 0.2), is weak: its Kane energy 2|p|²/m is 0.03 eV, as a mean over polarisations (0.05 across c and 0.00 along c). That is summed over the 2 transitions within about 0.03 eV of the lowest. No transition at that point up to 3.0 eV higher has a mean Kane energy of 1 eV. But absorption is strong just above that gap, so the transition across the least direct gap doesn't describe the edge.", "The polarisations' onsets lie close together: their spread, from where one reaches 1 per μm to where all do, is 0.03 eV.", "Up to 8 eV, the mean ε₂, smoothed by 0.1 eV, has 5 peaks, of which the lowest in energy and the most prominent are 9.5 at 1.4 eV, 2.9 at 2.6 eV, 0.96 at 4.4 eV and 1.1 at 7.5 eV.", "Light of 589 nm lies above the direct gap, so the index there is the real part of a complex one, which we haven't tested and which can change fast with the wavelength. The mean index rises by 1.2113 from 656 to 486 nm, for an Abbe number of 0.0, which doesn't count, since the crystal absorbs at or near those wavelengths.", "The mean indices, the absorption, its onsets and the efficiency are from n and k averaged over the three principal polarisations, whose permittivities are the eigenvalues of the complex tensor. The electronic permittivity is the mean of those eigenvalues in the static limit, and so needn't be the mean index squared. At 589 nm the three polarisations have indices of 0.36, 1.25 and 1.25, and coefficients 4πk/λ of 25, 5.0 and 5.0 per μm. Where the polarisations differ much, a real film or powder can be far from their mean, depending on its grains' size and orientation. Strong transitions at lower photon energies push at least one polarisation's ε₁ near or below zero there. Local fields and those transitions' lifetimes would move and weaken that resonance, so the values at this wavelength are only rough.", "Sunlight (AM1.5G) offers 47.2 mA/cm² above the band gap of 1.02 eV, of which a film 500 nm thick on a mirror, with no reflection at its front, absorbs 41.2 by direct transitions. With only the radiative loss of a perfect absorber with that gap, a film's efficiency would be 27.5%. That is as uncertain as the absorption near the edge.", "The shift exceeds the gap that it corrects, so the strength of the absorption near the edge is uncertain. Where that absorption is strong, the index is uncertain too, even at long wavelengths. In a magnet one shift for all transitions is crude, and those within an ion's own shell, which colour many such crystals, are missing.", "The remaining notes are on the crystal's structure and ground state.", "The crystal's relaxation moved far from the starting structure."]}, "run_times": {"this_property": ["HSE06 single point with band energies (34 atoms, 16 k-points, bands at 4 k-points, spin-polarised): 2.3 min on 16 vCPUs (AMD EPYC).", "r²SCAN+U single point with independent-particle optics (34 atoms, 128 k-points, 226 bands, k·p interpolation between the k-points, spin-polarised): 2.1 min on 16 vCPUs (AMD EPYC).", "r²SCAN+U single point with independent-particle optics (34 atoms, 128 k-points, 1 k-point for the optics, 44 empty bands, spin-polarised): 1.7 min on 16 vCPUs (AMD EPYC).", "Together these used 99 vCPU-minutes."]}}